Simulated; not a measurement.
{"formula": "WO3", "space_group": "P2_1/c", "property": "point defect", "of": {"defect": "Sn on W's site"}, "method": {"name": "DD-RSH-CAM supercell at one k-point, with the atoms relaxed from where r²SCAN left them after a search in PBEsol, and corrected for its size, with r²SCAN's changes of energy in a larger supercell of 160 atoms", "program": "VASP 6.6.1, with our DFT code for the band gap and the permittivities, and pydefect 0.10.1 for the correction", "known_error": "This sort of defect wasn't checked systematically, but donors' levels deeper than 0.1 eV were 0.4 eV from measured ones on average, and anion vacancies' 0.2 eV; those tests had no larger supercell and no relaxation in the hybrid. This method failed a later check on impurities of many sorts, though it would have passed without the cases in Ge. It missed 6 of 24 measured levels, and we allowed at most a fifth. With each missed one put at a band edge, it was off by 19% of the gap on average, and a guess of mid-gap by 28%. That leaves out 82 more, which it hadn't settled or hadn't been run for. Of the 17 in hosts other than Ge it missed 3, and was off by 14%, against that guess's 25%."}, "notes": ["Charges from +2 to −2 were calculated, in a supercell of 64 atoms whose images lie 10.4 Å apart. There, at one mean-value k-point, away from Γ, VASP relaxed 56 defect structures with PBEsol, and then, with r²SCAN, the best at each charge that the defect held. A relaxation stops, often at its first step in the second functional, once it is predicted to gain under 4 meV more in the first or 8 meV in the second, and that gain is counted. One that runs out of steps may have up to 50 meV left. The size correction (after Kumagai and Oba) uses a static permittivity of 10 to 60 by axis.", "This Sn has no valence electron left to give once the defect's charge is −2, so at +2 the further holes are on the host's atoms. Only the nearest neighbours are listed, so longer bonds may be left out.", "The remaining notes are on the crystal's structure and ground state.", "The gap in r²SCAN is typically 20 to 30% too narrow, by our tests."], "caution": "Some of these results are doubtful; see the notes after them.", "structure": {"cell": {"a": 5.285, "b": 5.193, "c": 7.742, "beta": 91.37}, "sites": [["W", "4e", 0.2458, 0.2351, 0.2139], ["O", "4e", 0.0395, 0.5372, 0.2827], ["O", "4e", 0.2482, 0.1849, 0.4941], ["O", "4e", 0.4687, 0.5315, 0.7173]], "relaxed_in": "r²SCAN", "starting_structure": "a calculated one from the Materials Project"}, "values": {"host_band_gap_eV": 3.98, "stable_charges": null, "transition_levels": [{"charges": "+2/-1", "above_valence_band_eV": null, "below_conduction_band_eV": null}, {"charges": "-1/-2", "above_valence_band_eV": 2.15, "below_conduction_band_eV": 1.82}]}, "ground_state": {"method": "r²SCAN", "program": "our DFT code", "energy_above_hull_meV_per_atom": 0, "magnetic_order": "none"}, "notes_on_the_results": {"notes": ["VASP then relaxed the perfect cell and five of the defect's structures in DD-RSH-CAM, on the same lattice. The perfect cell's atoms moved by up to 0.13 Å, which gained 0.68 eV, and the defect's structures were given the same moves beforehand. The valence-band top is the perfect cell's highest level, moved by r²SCAN's step from its k-point to the true top. The gap of 3.98 eV is DD-RSH-CAM's by our DFT code on r²SCAN's structure, plus the 0.04 eV by which relaxing widened it at the cell's k-point. These values leave out spin–orbit coupling, which narrows the ground state's gap by 0.02 eV. DD-RSH-CAM's share of exact exchange falls from 100% at short range to 19% at long range, which is the inverse of the crystal's electronic permittivity, and is half way between at 0.4 Å. Where a band edge is made of d levels whose shell isn't full, DD-RSH-CAM's gap can be far too wide: by 1 to 3 eV in the monoxides from MnO to NiO (Liu et al., 2020, J. Phys.: Condens. Matter 32, 015502). In our tests it is 0.7 eV too wide in TiO₂, whose shell is empty, and in LiCoO₂, whose cobalt has no moment, it is 6.5 eV where HSE06 gives 4.2.", "The study in r²SCAN has these doubts. The closed shell at a charge of 0 came out unstable beside a stable open one, from whose structure it wasn't started. So a lower form or spin of it may have been missed, and its energy and levels aren't settled. The hybrid started only from its structures, so a level beside a charge of 0 isn't settled here either.", "With r²SCAN, VASP also relaxed the states that are stable or nearly so in a larger supercell, of 160 atoms whose images lie 13.9 Å apart, and corrected them likewise. That changed their energies by +0.02 eV at +2, +0.02 eV at +1, +0.16 eV at 0, −0.02 eV at −1 and +0.07 eV at −2. DD-RSH-CAM wasn't run in that cell, and its energies at those charges are given the same changes.", "As the Fermi level rises through the gap, the defect's charge seems to go from +2 to −1, then −2. (+2/−1) isn't settled, and came out 1.77 eV above the valence-band top and 2.21 eV below the conduction-band bottom. It takes more than one electron at once (negative U), and there the charge +1 lies 0.17 eV higher and 0 lies 0.93 eV higher. (−1/−2) lies 2.15 eV above the valence-band top and 1.82 eV below the conduction-band bottom.", "Counting from the valence-band top, the study from r²SCAN's energies, in HSE06's gap of 3.1 eV, has (+2/+1) at 1.02 eV; (+1/−1) at 1.04 eV; (−1/−2) at 1.15 eV. That puts (+2/+1) 2.06 eV, (+1/−1) 2.05 eV and (−1/−2) 1.94 eV below HSE06's conduction-band bottom. Not all of that study's levels are settled.", "At a charge of −2, it has 6 O at 1.96 to 2.16 Å, where W had 6 O at 1.73 to 2.18 Å. At a charge of −1, with one unpaired electron and 82% of the atoms' spin on one O, it has 6 O at 1.98 to 2.05 Å, where W had 6 O at 1.73 to 2.18 Å, and lies 0.3 Å off the site. At a charge of +2, it has 5 O at 1.90 to 2.09 Å, where W had 5 O at 1.73 to 1.99 Å (of which 1 O is now 2.52 Å away), and lies 0.7 Å off the site, and one O atom has moved 2.1 Å off its site, and two O have formed a bond of 1.40 Å.", "The defect's own relaxation in DD-RSH-CAM gained 0.48 eV at +2, 0.16 eV at +1, 0.16 eV at 0, 0.08 eV at −1 and 0.05 eV at −2.", "The following capture's numbers are only for information, and aren't settled, since one of its two states isn't counted as stable. At a charge of +2 the defect can capture an electron from the conduction-band bottom, which frees 2.04 eV. Its luminescence isn't settled, since with the atoms held the charge of +1 didn't stay on the defect, so these numbers are only for information. The atoms then rearrange, by 16.6 amu^½ Å in mass-weighted distance, and give 1.90 eV to phonons, so the emission peaks at 0.14 eV. Of that relaxation, 0.12 eV is the correction for the cell's size, mostly for the ions' polarisation beyond it. The motion and its forces are only those within the cell. An atom moves by 1.5 Å or more, so that distance is too long if a like site lies nearer. By the forces that set off that motion, the phonons' mean energy is 25 meV, and so the Huang–Rhys factor is 78. That makes the band 0.51 eV wide at half its height in the cold, and 0.77 eV at 300 K. The two states' parabolas cross 0.00 eV up, which is the classical barrier to capture without light. Any error in DD-RSH-CAM's gap passes into these energies. This capture is at the level (+2/+1), 1.93 eV above the valence-band top and 2.04 eV below the conduction-band bottom. That isn't among the levels above, since the state at a charge of +1 misses being stable by 0.17 eV where it comes nearest. In that state, with one unpaired electron and 93% of the atoms' spin on two O, it has 6 O at 1.91 to 2.24 Å, where W had 5 O at 1.73 to 1.99 Å, and lies 0.6 Å off the site, and one O atom has moved 1.4 Å off its site, and two O have formed a bond of 1.31 Å.", "This defect has no settled list of stable charges in r²SCAN, HSE06 or DD-RSH-CAM, so the functionals aren't compared on those, or on whether it has donor or acceptor levels. The one level that can be compared is (−1/−2): r²SCAN and DD-RSH-CAM put it 37% and 54% of the way up their gaps, and differ by 17% of the gap. Levels that aren't settled in r²SCAN, HSE06 or DD-RSH-CAM are left out of this comparison, and the functionals may differ more on those. These results aren't independent: each hybrid starts from r²SCAN's structures and spins and tries no other charge, and r²SCAN takes HSE06's band edges."]}, "run_times": {"this_property": ["Our DFT code, r²SCAN DFPT permittivity and Born charges with their ground state (16 atoms, 72 k-points, further k-points of its own for the field's response): 39 s on 16 vCPUs (Intel Xeon).", "Our DFT code, RPA@r²SCAN dielectric matrix at one q-point with its ground state (16 atoms, 4 k-points, 886 empty bands, 150 eV screening cutoff): 13 s on 16 vCPUs (AMD EPYC).", "Our DFT code, DD-RSH-CAM single point (16 atoms, 48 k-points): 74 s on 16 vCPUs (Intel Xeon).", "Our DFT code, DD-RSH-CAM's screened stand-in single point with band energies (16 atoms, 48 k-points, bands at 4 k-points): 93 s on 16 vCPUs (AMD EPYC).", "Our DFT code, r²SCAN single point (16 atoms, 48 k-points): 5 s on 4 vCPUs (AMD EPYC).", "Our DFT code, HSE06 single point with band energies (16 atoms, 48 k-points, bands at 4 k-points): 72 s on 16 vCPUs (Intel Xeon).", "Our DFT code, r²SCAN single point with band energies (16 atoms, 96 k-points, bands at 4 k-points): 7 s on 4 vCPUs (AMD EPYC).", "Our DFT code, r²SCAN DFPT Γ-point phonons, permittivity and Born charges with their ground state (16 atoms, 72 k-points, further k-points of its own for the field's response): 84 s on 16 vCPUs (Intel Xeon).", "pydefect, finite-size charge corrections, 48 runs: 1 to 5 s each on 4 vCPUs, summing to 1.7 min.", "Its runs, timed or not, include those on the perfect crystal, and the semilocal search for the defect's structures."]}}